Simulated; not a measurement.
{"formula": "Pr2NiO4", "space_group": "P4_2/ncm", "property": "electric field gradients and quadrupole couplings", "method": {"name": "r²SCAN+U (U = 2.4 eV on Ni)", "program": "our DFT code", "known_error": "In our tests on 74 crystals, none a known magnet or with a U, 83 quadrupole couplings lay typically 10% from the measured ones, but small ones can be far off, and in four salts with nearly degenerate d orbitals Fe's Mössbauer splittings were mostly 1.6 to 3 times too large."}, "notes": ["The gradients are for atoms at rest. Vzz is the tensor's principal value of largest size. A coupling is the size of eQVzz/h, for the isotope's tabulated quadrupole moment Q (Stone, IAEA, INDC(NDS)-0833, 2021). A site's number counts its element's sites in the structure's order.", "The gradient at Ni is less sure than the known error says. In our repeats of gradients over 0.3 × 10²¹ V/m² that passed our other checks, our DFT code's and VASP's sizes differed by over a quarter at 17 of 48 sites of Ni and 12 of 44 of Ir, against 4% of all others.", "The gradients are those of the magnetic state, whose order, uneven filling of the orbitals or slight distortion can give a site a gradient or an asymmetry that the structure's symmetry forbids. Where it makes a site's atoms differ, the largest is given. An NQR line leaves out the hyperfine field of that order, which would split it.", "Any hyperfine field from the 4f moments of Pr is left out.", "The remaining notes are on the crystal's structure and ground state.", "Pr is calculated as trivalent, with its 4f electrons held in the core, so their moment and levels are left out. Its PAW file is pslibrary's, regenerated with an added f projector that was set by agreement with VASP.", "Pr's filled 4f level can really lie above the anions' bands, and narrow the gap greatly.", "In our tests on oxides of divalent Mn or Ni, the gap in r²SCAN with a U was mostly too narrow, by up to 1.8 eV.", "r²SCAN+U can choose the wrong magnetic order, or give one to a crystal that really has none."], "values": {"sites": {"Pr": {"Vzz_1e21_V_per_m2": null}, "Ni": {"Vzz_1e21_V_per_m2": 10.2, "asymmetry": 0.09, "isotope": "61Ni", "quadrupole_coupling_size_MHz": 39.8, "highest_NQR_line_MHz": 19.9}, "O1": {"Vzz_1e21_V_per_m2": 2.99, "asymmetry": 0.17, "Vzz_axis": "at right angles to c (towards a neighbouring Ni)", "isotope": "17O", "quadrupole_coupling_size_MHz": 1.85, "highest_NQR_line_MHz": 0.552}, "O2": {"Vzz_1e21_V_per_m2": 3.19, "asymmetry": 0.18, "Vzz_axis": "at right angles to c (towards a neighbouring Ni)", "isotope": "17O", "quadrupole_coupling_size_MHz": 1.98, "highest_NQR_line_MHz": 0.589}, "O3": {"Vzz_1e21_V_per_m2": 0.57, "asymmetry": 0.42, "Vzz_axis": "at right angles to c", "isotope": "17O", "quadrupole_coupling_size_MHz": 0.35, "highest_NQR_line_MHz": 0.102}}}, "structure": {"origin_choice": 2, "cell": {"a": 5.518, "c": 12.312}, "sites": [["Pr", "8i", 0.0125, 0.0125, 0.1361], ["Ni", "4c", 0, 0, 0.5], ["O", "4a", 0.75, 0.25, 0], ["O", "4e", 0.25, 0.25, 0.4781], ["O", "8i", 0.0426, 0.0426, 0.6776]], "relaxed_in": "r²SCAN+U (U = 2.4 eV on Ni)", "starting_structure": "a measured one from the Crystallography Open Database"}, "ground_state": {"method": "r²SCAN+U", "program": "our DFT code", "energy_above_hull_meV_per_atom": 10, "magnetic_order_without_4f_moments": "antiferromagnetic"}, "notes_on_the_results": {"notes": ["In 10²¹ V/m², Vzz comes out as −14.8 (asymmetry 0.36) at Pr. That isn't given as a value, since the 4f electrons are frozen as a round shell, which leaves out their own gradient.", "By Löwdin's projections, O1's p orbital along the axis of Vzz holds 1.69 electrons, and the two across it 1.71 each on average; O2's p orbital along the axis of Vzz holds 1.69 electrons, and the two across it 1.71 each on average; O3's p orbital along the axis of Vzz holds 1.67 electrons, and the two across it 1.68 each on average. These counts move charge from anions to cations, so they compare only between sites with like neighbours, and to about 0.03 electron. In our tests an imbalance of under 0.2 electron followed the gradient poorly."]}, "run_times": {"this_property": ["Our DFT code, r²SCAN+U single point with electric field gradients (28 atoms, 100 k-points, spin-polarised): 58 s on 16 vCPUs (AMD EPYC).", "Our DFT code, r²SCAN+U single point (28 atoms, 100 k-points, spin-polarised): 50 s on 16 vCPUs (AMD EPYC).", "Together these used 29 vCPU-minutes."]}}